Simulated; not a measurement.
{"material": "amorphous Sb₂₈As₁₃Te₅₉", "family": "selector and phase-change alloys", "design": {"base": "Te", "second": "As", "second_percent": 13, "third": "Sb", "third_percent": 28, "fourth": null, "fourth_percent": 0}, "nominal_atomic_percent": {"As": 13.0, "Sb": 28.0, "Te": 59.0}, "method": "One cell of this glass, which learned potentials quenched from the melt and DFT then relaxed. One cell's values scatter about the glass's. The melts were cooled under a load, which was chosen to bring six trial glasses near their measured densities. So fast a quench leaves more disorder than a real glass has, and the composition may really crystallise or unmix. VASP then calculated the cells in r²SCAN+rVV10 at one k-point, without spin. A cell counts as relaxed if no force is over 0.15 eV/Å. A learned potential proposes how the ions follow a strain or a field, and directions in which it slides are pinned. That can leave one cell's modulus a fifth too high. The moduli are Voigt's averages, an upper bound. Neighbours are counted within 0.4 Å of the sum of their covalent radii but not across four-membered rings, and their means are over the atoms. The mean bond length averages each kind of bond's median. The formation energy is from the elements' crystals and molecules, whose runs had their own cutoff and k-meshes, with no correction. The electrons' responses are plain r²SCAN's. The spectrum is of independent electrons on a finer mesh, with the empty bands raised by HSE06's shift. Tauc's line is fitted where α is 100,000 to 400,000 per cm. The index is at 1550 nm, from that spectrum alone. The index leaves out the defects' absorption, below the Tauc gap or under 0.25 eV in r²SCAN. A nearly gapless cell's index can be a fifth from the others'.", "check_against_measurements": {"summary": "Against measurements on chalcogenide films and glasses, this method's mean error, and its root-mean-square error in a change, were: density 3% low and 4% (32 cases, and 1 with no value); Young's modulus 14% low and 20% (32 cases); index 7% high and 11% (18 cases); dielectric constant κ 4% high and 24% (8 cases, and 2 with no value); Tauc gap 22% low and 29% (27 cases). Over amorphous materials of all sorts, they were 1% high and 2% for 50 bond lengths, and 1% high and 13% for 53 coordination numbers. Between like materials the Tauc gap did no better than predicting no change. There were too few cases to judge dielectric constant κ. No formation energy or thermal conductivity was compared.", "properties": {"density": {"bar": "met", "least_change_taken_as_resolved": "10%"}, "Young's modulus": {"bar": "missed, with an error in a change of 20%, against a bar of 13% and 44% for predicting no change", "least_change_taken_as_resolved": "22%"}, "refractive index": {"bar": "missed, with an error in a change of 11%, against a bar of 3.5% and 22% for predicting no change", "least_change_taken_as_resolved": "13%"}, "mean bond length": {"bar": "missed, with an error in a change of 2.7% among films, against a bar of 2% and 22% for predicting no change", "least_change_taken_as_resolved": "4%"}, "mean coordination number": {"bar": "missed, with an error in a change of 13% (15% among films), against a bar of 10% and 69% for predicting no change", "least_change_taken_as_resolved": "17%"}}, "failed": {"Tauc gap, between like materials": "an error in a change of 29%, against a bar of 9% and 24% for predicting no change"}}, "atoms_in_the_cell": {"As": 13, "Sb": 27, "Te": 58}, "density_g_per_cm3": 5.813, "youngs_modulus_gpa": 21.124, "mean_coordination": 2.551, "mean_bond_length_angstrom": 2.833, "formation_energy_ev_per_atom": 0.039, "refractive_index": 5.048, "tauc_gap_ev": 0.604, "bulk_modulus_gpa": 16.987, "shear_modulus_gpa": 8.17, "hse06_gap_between_levels_at_gamma_ev": 0.304, "failures": ["It gave no response to a field. Its gap in r²SCAN is under 0.25 eV, which is too narrow for a finite field."], "structure_from_the_learned_potential": {"cubic_cell_side_angstrom": 14.789, "positions_angstrom": {"As": [[2.969, 2.71, 13.022], [6.644, 10.078, 11.421], [10.311, 6.665, 9.873], [4.307, 10.914, 14.152], [5.205, 10.311, 9.434], [9.614, 0.03, 12.283], [11.539, 4.701, 8.952], [7.868, 1.231, 13.507], [13.029, 11.629, 4.491], [0.008, 2.072, 13.103], [8.026, 13.973, 10.634], [12.634, 0.859, 12.928], [10.627, 10.812, 4.883]], "Sb": [[12.984, 8.832, 14.65], [2.715, 14.014, 1.609], [8.093, 3.186, 9.555], [14.765, 0.265, 5.289], [1.604, 4.949, 8.682], [3.788, 12.997, 6.17], [11.342, 12.305, 0.997], [4.895, 2.721, 6.189], [2.555, 5.384, 14.69], [13.126, 7.857, 3.653], [13.304, 4.521, 1.15], [2.947, 1.827, 10.415], [7.557, 0.026, 4.146], [2.268, 9.62, 3.9], [14.003, 7.809, 10.563], [7.874, 11.29, 0.554], [12.125, 14.445, 8.262], [5.592, 2.575, 0.858], [9.457, 3.429, 13.793], [10.313, 5.44, 3.936], [5.335, 7.113, 5.269], [4.08, 7.708, 11.898], [6.028, 6.779, 0.916], [12.603, 11.478, 11.399], [9.026, 9.642, 10.205], [10.168, 2.126, 6.469], [7.983, 12.176, 7.186]], "Te": [[4.649, 4.259, 9.067], [3.758, 4.208, 2.227], [0.138, 0.489, 1.323], [6.432, 1.677, 11.309], [13.586, 6.106, 8.057], [10.978, 6.102, 1.086], [11.687, 7.042, 12.078], [11.111, 8.362, 5.668], [7.252, 0.902, 6.959], [6.747, 12.129, 4.638], [3.499, 8.245, 0.075], [4.987, 7.067, 8.915], [2.049, 3.868, 5.941], [13.098, 2.107, 7.039], [10.313, 14.08, 5.506], [1.97, 11.956, 14.558], [2.888, 6.797, 3.895], [8.792, 13.943, 1.163], [5.212, 11.718, 1.668], [7.942, 4.199, 1.313], [6.933, 8.143, 3.215], [12.299, 14.123, 3.524], [0.162, 2.348, 10.414], [14.784, 9.806, 12.68], [10.056, 2.592, 3.724], [1.807, 6.052, 11.679], [6.69, 12.476, 12.476], [0.806, 2.264, 3.403], [8.162, 5.633, 11.079], [9.661, 5.052, 7.093], [2.388, 7.587, 7.904], [7.902, 8.154, 14.241], [0.025, 9.091, 5.573], [2.964, 13.87, 11.103], [5.629, 12.84, 8.678], [13.052, 5.124, 4.506], [4.883, 1.083, 3.63], [10.034, 12.267, 9.823], [0.28, 6.848, 1.251], [13.923, 13.963, 10.404], [13.563, 4.384, 13.038], [13.91, 10.73, 1.715], [1.621, 12.816, 4.108], [10.584, 10.483, 13.643], [1.911, 13.085, 8.433], [9.919, 10.061, 2.427], [3.957, 0.402, 13.768], [13.47, 13.389, 13.924], [12.572, 9.752, 9.084], [10.498, 1.961, 10.649], [11.414, 1.81, 0.388], [7.984, 9.362, 7.571], [13.682, 12.449, 6.962], [3.028, 10.223, 10.959], [3.895, 10.134, 6.176], [6.604, 4.605, 4.955], [5.106, 4.338, 13.204], [2.056, 1.174, 7.191]]}}, "structure_relaxed_by_dft": {"cubic_cell_side_angstrom": 14.936, "positions_angstrom": {"As": [[3.133, 2.975, 12.946], [6.719, 10.429, 11.514], [10.671, 6.846, 10.201], [4.405, 10.85, 14.53], [5.28, 10.484, 9.504], [9.709, 0.21, 12.263], [11.63, 4.924, 8.955], [8.128, 1.618, 13.569], [12.872, 11.629, 4.455], [0.222, 1.816, 13.064], [7.915, 14.38, 10.749], [12.827, 0.823, 12.852], [10.459, 11.052, 4.814]], "Sb": [[13.158, 8.525, 14.462], [2.701, 14.088, 1.66], [8.119, 3.331, 9.544], [14.814, 0.079, 5.302], [1.706, 5.064, 8.476], [3.696, 12.978, 6.115], [11.454, 12.085, 0.598], [5.062, 2.425, 6.234], [2.191, 5.162, 14.918], [13.283, 8.136, 4.044], [13.338, 4.52, 2.001], [2.976, 1.969, 10.389], [7.55, 0.092, 4.076], [2.378, 9.351, 4.038], [14.464, 7.927, 10.562], [7.763, 11.604, 0.785], [12.026, 14.514, 8.27], [5.853, 2.779, 0.645], [9.771, 3.758, 13.728], [10.172, 5.644, 3.989], [5.54, 6.717, 5.483], [4.065, 7.902, 12.017], [5.889, 7.089, 1.197], [12.801, 11.62, 11.443], [9.095, 9.88, 10.294], [10.346, 2.243, 6.288], [8.041, 12.573, 7.372]], "Te": [[4.689, 4.493, 9.167], [3.504, 3.604, 2.074], [0.168, 0.444, 1.214], [6.548, 1.746, 11.447], [13.733, 6.31, 8.075], [11.136, 6.318, 1.289], [12.509, 6.398, 12.086], [11.125, 8.71, 5.786], [7.267, 0.952, 7.452], [6.993, 12.32, 4.773], [3.41, 8.482, 0.292], [5.089, 7.265, 9.176], [1.857, 3.726, 5.974], [13.125, 2.034, 7.126], [10.411, 14.41, 5.216], [2.123, 12.162, 14.579], [3.159, 6.561, 3.951], [8.333, 14.393, 1.446], [5.204, 11.572, 2.005], [8.157, 4.543, 1.06], [7.055, 8.123, 3.582], [12.376, 13.991, 3.281], [0.268, 2.803, 10.568], [0.111, 9.824, 12.782], [10.368, 2.815, 3.553], [1.955, 6.119, 11.696], [6.739, 12.823, 12.566], [0.597, 2.205, 3.419], [8.453, 5.793, 11.24], [9.648, 5.114, 7.182], [2.536, 7.753, 7.848], [7.634, 8.578, 14.602], [0.28, 8.986, 5.976], [2.804, 14.34, 11.622], [5.499, 13.045, 8.657], [12.934, 5.397, 4.855], [4.712, 0.809, 3.898], [10.184, 12.458, 10.167], [0.348, 6.678, 1.68], [13.986, 14.147, 10.262], [14.526, 4.125, 14.142], [13.743, 10.687, 1.444], [1.484, 12.775, 4.019], [10.894, 10.03, 13.471], [1.914, 13.041, 8.361], [9.782, 10.163, 2.355], [4.027, 0.659, 13.907], [13.678, 13.501, 13.945], [12.743, 9.773, 9.247], [10.599, 2.085, 10.592], [11.517, 1.805, 0.116], [8.045, 9.726, 7.644], [13.541, 12.49, 6.899], [3.079, 10.408, 11.029], [4.226, 10.118, 5.996], [6.731, 4.253, 4.767], [5.31, 4.445, 13.333], [1.901, 0.908, 7.283]]}}, "run_times": ["melt and quench on a learned NEP in LAMMPS, and an anneal on PET-MAD-S 1.6, 6 runs (98 to 102 atoms): 899 to 1,196 s each on 4 vCPUs (AMD EPYC).", "r²SCAN+rVV10 relaxation in VASP, 6 runs (98 to 102 atoms): 812 to 2,014 s each on 16 vCPUs (AMD EPYC, Intel Xeon).", "r²SCAN response to a field in VASP, with no result, 3 runs: 85 to 119 s each on 16 vCPUs (AMD EPYC, Intel Xeon).", "r²SCAN+rVV10 elastic constants in VASP, 6 runs (98 to 102 atoms): 1,325 to 1,618 s each on 16 vCPUs (AMD EPYC, Intel Xeon).", "HSE06 levels in VASP, 4 runs (98 to 102 atoms): 210 to 342 s each on 16 vCPUs (AMD EPYC).", "r²SCAN optical spectrum in VASP, 4 runs (98 to 102 atoms): 608 to 1,134 s each on 16 vCPUs (AMD EPYC, Intel Xeon).", "r²SCAN response to a field in VASP (102 atoms): 2,413 s on 16 vCPUs (Intel Xeon).", "r²SCAN+rVV10 force constants in VASP (102 atoms): 993 s on 16 vCPUs (AMD EPYC)."]}